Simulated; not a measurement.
{"formula": "AgCuS6", "space_group": "C2/m", "property": "relaxed structure and formation energy", "method": {"name": "r²SCAN+rVV10", "program": "dft", "known_error": "On layered crystals in our tests, it missed measured formation enthalpies by 0.08 eV per atom and volumes by 1.9% on average. Its competing phases and elements may have used one too. Put on one zero, their energies agreed within 0.13 meV per atom in nine of ten, but about one magnetic run in fifty ended in another state."}, "notes": ["The hull is built from a list of measured and predicted phases of these elements, in the same method. Most of those were relaxed by a learned potential and then loosely by DFT, which in a few left the potential's cell as it was.", "In our tests the cohesive energies of 22 transition metals missed by 0.4 eV per atom on average, and a compound carries its elements' errors in proportion.", "The states at the Fermi level are averaged over about 0.1 eV.", "A label such as S1 counts that element's sites, in the structure's order.", "Through its 4 S, Ag shares edges with 2 Ag. Through its 4 S, Cu shares edges with 2 Cu.", "The formation energy is relative to fcc Ag, fcc Cu and orthorhombic S₈.", "Our list of phases has no other structure of this formula, so none was compared."], "structure": {"cell": {"a": 14.145, "b": 3.583, "c": 6.653, "beta": 96.93}, "sites": [["Ag", "2a", 0, 0, 0], ["Cu", "2c", 0, 0, 0.5], ["S", "4i", 0.3047, 0, 0.7387], ["S", "4i", 0.3738, 0, 0.0216], ["S", "4i", 0.404, 0, 0.5377]], "relaxed_in": "r²SCAN+rVV10", "before_relaxation": {"source": "a calculated one from the Alexandria database", "space_group": "P-1", "cell": {"a": 3.663, "b": 7.372, "c": 7.756, "alpha": 92.03, "beta": 101.67, "gamma": 90.87}, "sites": [["Ag", "1a", 0, 0, 0], ["Cu", "1c", 0, 0.5, 0], ["S", "2i", 0.3459, 0.7515, 0.641], ["S", "2i", 0.4015, 0.9977, 0.7661], ["S", "2i", 0.4234, 0.5507, 0.8225]]}}, "values": {"formation_energy_eV_per_atom": -0.018, "energy_above_hull_meV_per_atom": 98, "cohesive_energy_eV_per_atom": 3.24, "band_gap_eV": 0.0, "states_at_fermi_level_per_eV_per_atom": 0.36, "unenhanced_sommerfeld_coefficient_mJ_per_K2_per_mol_of_atoms": 0.84, "density_g_per_cm3": 3.61, "volume_Å3_per_atom": 20.92, "magnetic_order": "none", "dimensions_of_bonding": 2, "is_polar": false, "nearest_neighbours_Å": {"S–S": 2.01, "Cu–S": 2.28, "Ag–S": 2.55}, "neighbours": {"Ag": "4 S at 2.55 Å [AgS₄ square]", "Cu": "4 S at 2.28 Å [CuS₄ square, angles 76 to 104°]", "S1": "2 S at 2.01 and 2.05 Å (108° apart)", "S2": "1 S at 2.01 Å and 2 Ag at 2.55 Å", "S3": "1 S at 2.05 Å and 2 Cu at 2.28 Å"}, "shortest_distances_of_other_pairs_Å": {"Ag–Cu": 3.33, "Ag–Ag": 3.58, "Cu–Cu": 3.58}, "lowest_mixture_of_other_formulas": [{"formula": "AgS2", "space_group": "Pa-3", "share_of_atoms": 0.375, "formation_energy_eV_per_atom": -0.093, "structure_is_by_analogy": true}, {"formula": "CuS2", "space_group": "Pnnm", "share_of_atoms": 0.375, "formation_energy_eV_per_atom": -0.214, "structure_is_from": "the Materials Project"}, {"formula": "S", "share_of_atoms": 0.25}], "energy_above_that_mixture_meV_per_atom": 98}, "notes_on_the_results": {"notes": ["DFT reaches this structure both by itself and after a learned potential has taken the relaxation's first steps. No distortion of lower symmetry was looked for, except any that an order of spins or orbitals brings, so the crystal may be unstable against one.", "The crystal's relaxation began in space group P-1 with 8 atoms in the primitive cell, and ended within 0.03 Å of the higher symmetry of space group C2/m.", "The strongest bonds, judged by their lengths, form layers, and the shortest contact between those is S–S at 3.62 Å.", "No lower state came from starting with parallel spins."]}, "run_times": {"relaxation_and_ground_state": ["The learned potential PET-MAD, first guess at the structure, which DFT may not use (8 atoms): 11 s on 4 vCPUs (AMD EPYC).", "r²SCAN+rVV10 single point, 2 runs (8 atoms, 56 k-points, spin-polarised): 16 to 17 s each on 4 vCPUs (AMD EPYC).", "r²SCAN+rVV10 single point, 3 runs (8 atoms, 192 k-points, light settings): from 6 s to 11 s (spin-polarised) on 16 vCPUs (AMD EPYC), summing to 27 s.", "r²SCAN+rVV10 relaxation, 5 runs (8 atoms): from 13 s (72 k-points, 9 steps) to 43 s (576 k-points, 9 steps) on 16 vCPUs, summing to 2.0 min.", "r²SCAN+rVV10 single point with band energies (8 atoms, 288 k-points, bands at 679 k-points): 16 s on 16 vCPUs (AMD EPYC).", "Together these used 46 vCPU-minutes."]}}